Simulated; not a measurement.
{"formula": "Ni6SbSe2", "space_group": "I4mm", "property": "magnetocrystalline anisotropy and orbital moments", "method": {"name": "r²SCAN with spin–orbit coupling, in the projected form, by second variation, summed by tetrahedra, without the spins' canting", "program": "dft", "known_error": "On 20 ferromagnetic metals in our tests, given their measured structures and orders, it had the measured easy direction for 16 and the anisotropy constant within a factor of two for 10, but another order can reverse its sign. r²SCAN has no unique form for spins that can tilt. On 60 random magnets with small cells, in the DFT code but with smearing, older PAW data and coarser k-meshes, the spin–orbit part in its multicollinear form, which we trust less, differed from the projected form's by a median of 21%, and had the other sign for 6."}, "notes": ["The anisotropy is for 0 K, and includes the dipolar energy. We haven't tested the orbital moments against measurements.", "An element's sites are numbered as they come in the structure."], "caution": "Some of these results are doubtful; see the notes after them.", "values": {"anisotropy_constant_MJ_per_m3": -0.028, "anisotropy_energy_meV_per_magnetic_atom": -0.011, "easy_plane_at_right_angles_to": "c", "direction_is_clear_of_the_k_point_error": false, "spin_magnetisation_T": 0.08, "orbital_moments_μB": {"spins along c": {"Ni2": 0.003, "Ni3": 0.028, "Ni4": 0.005}, "spins along a": {"Ni2": 0.0, "Ni3": 0.019, "Ni4": 0.004}}}, "structure": {"cell": {"a": 3.686, "c": 18.436}, "sites": [["Ni", "2a", 0, 0, 0], ["Ni", "2a", 0, 0, 0.3], ["Ni", "4b", 0, 0.5, 0.0992], ["Ni", "4b", 0, 0.5, 0.3991], ["Sb", "2a", 0, 0, 0.498], ["Se", "2a", 0, 0, 0.176], ["Se", "2a", 0, 0, 0.8158]], "relaxed_in": "r²SCAN", "starting_structure": "a calculated one, made by putting other elements into a structure from the Materials Project or the Crystallography Open Database and relaxing it with the learned potential PET-OMat"}, "ground_state": {"method": "r²SCAN", "program": "dft", "energy_above_hull_meV_per_atom": 48, "magnetic_order": "ferromagnetic", "kind_of_order_is_decided_in_this_method": false}, "notes_on_the_results": {"notes": ["Spin–orbit coupling is added to the collinear state by second variation. In r²SCAN the spin moments within atomic spheres are Ni3 0.34, Ni4 0.05, Se1 0.05 μB.", "The spins come out lying in the plane at right angles to c. Along c they cost 0.0109 meV per magnetic atom more, so K = −0.0279 MJ/m³, to within about 0.0229 from the k-points and how they are summed. K is too near its error, so which direction is easier isn't settled.", "In meV per magnetic atom, the energy along a less that along c is made of +0.0082 from spin–orbit coupling in second variation with smearing, −0.0179 from removing the smearing and −0.0013 from the dipolar fields between the atoms (without a sample's shape). Half the change in each element's spin–orbit energy is Ni +0.0128, Sb −0.0310, Se +0.0281. That splits what two elements cause together equally between them, and would add up to the first part if second order were exact. The shares leave out what removing the smearing adds, so they are at best a rough guide to which element causes the anisotropy.", "Orbital moments are means over a site's atoms, projected on orthogonalised (Löwdin) atomic orbitals, in second variation, and positive where parallel to the atom's spin.", "The anisotropy field 2|K|/M would be 0.88 T, but no field, magnetic hardness or energy product is given as a value, since K's sign isn't settled.", "The elements' parts nearly cancel, so second variation may be far off a self-consistent result.", "The dipolar part is summed over the spin density of the run without spin–orbit coupling. It leaves out each atom's field on itself, taking an atom to be all the points that lie nearest to it. With touching spheres as the atoms, it would be −0.0012 meV per magnetic atom, in place of −0.0013.", "In its projected form, r²SCAN sees the spin density only along the direction that is being tested, so a tilt of the spins away from that direction has no exchange field. Symmetry lets the spins cant when they lie along some of these directions. The projected form leaves out the energy of that canting, which can exceed the whole anisotropy, and reverse its sign.", "The finest k-mesh has 7,776 points. The directions' energies are summed on it by tetrahedra, which have no smearing but converge more slowly with the k-mesh. The density, the spin and orbital moments and the elements' shares have a Gaussian smearing of 0.1 eV. The PAW data and the cutoff, of 528 eV, are the defaults of the DFT code.", "The remaining notes are on the crystal's structure and ground state.", "The magnetic order is undecided, since the lowest states are too close to rank with confidence. DFT often gives a metal weak moments that the real one lacks, so this one's may not be real."]}, "run_times": {"this_property": ["r²SCAN single point (9 atoms, 288 k-points, spin-polarised): 35 s on 4 vCPUs (Intel Xeon).", "NumPy and SciPy, dipolar sum over the spin density: 5 s on 4 vCPUs (Intel Xeon).", "r²SCAN single point with force-theorem magnetic anisotropy, continued from the converged state, 2 runs (9 atoms, 288 k-points, spin-polarised): 4.3 min (2,304-point k-mesh for the non-self-consistent bands) and 11 min (7,776-point k-mesh for the non-self-consistent bands) on 4 vCPUs (Intel Xeon).", "Together these used 64 vCPU-minutes."]}}